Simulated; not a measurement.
{"formula": "Fe2CoPdPt4", "space_group": "P4mm", "property": "Bader charges", "method": {"name": "r²SCAN, with Bader's analysis of the density", "program": "our DFT code", "known_error": "In our tests on over 100 crystals, our DFT code's and VASP's mean charges of an element differed by 0.01 e in the median, and by about 0.3 e at most, in perchlorates, where our DFT code's match a calculation with all the electrons."}, "notes": ["Sites are numbered by element in the order of the structure's list, and are given only where an element's atoms differ by 0.05 e or more.", "A Bader charge is not an oxidation state: in a salt it's usually smaller, and in an alloy it also counts how the atoms share the space.", "Our own script averages the atoms' charges, and gives any maximum of the density on a bond between two like atoms of a non-metal or metalloid to those atoms.", "Electrons between the atoms, as in an electride, count as an atom's unless the density has a maximum there.", "The values leave out spin–orbit coupling.", "The remaining notes are on the crystal's structure and ground state.", "r²SCAN puts the magnetic metals Cr, Fe and Co too low in energy beside many of their compounds, so one that has been made can seem unstable, most of all where that element is among its competing phases.", "r²SCAN can give a metal moments that are too large, or that the real one lacks, and can choose the wrong order."], "caution": "The crystal's structure or ground state is in some doubt; see the notes after the results.", "values": {"mean_charges_e": {"Fe": 0.8, "Co": 0.61, "Pd": 0.07, "Pt": -0.57}, "charges_of_unlike_sites_e": {"Pt1": -0.77, "Pt2": -0.68, "Pt3": -0.37, "Pt4": -0.46}, "mean_basin_volumes_Å3": {"Fe": 9.9, "Co": 9.9, "Pd": 14.3, "Pt": 17.1}}, "structure": {"cell": {"a": 2.724, "c": 15.159}, "sites": [["Fe", "1a", 0, 0, 0], ["Fe", "1a", 0, 0, 0.2468], ["Co", "1a", 0, 0, 0.4913], ["Pd", "1a", 0, 0, 0.7438], ["Pt", "1b", 0.5, 0.5, 0.1238], ["Pt", "1b", 0.5, 0.5, 0.3699], ["Pt", "1b", 0.5, 0.5, 0.6078], ["Pt", "1b", 0.5, 0.5, 0.8806]], "relaxed_in": "r²SCAN", "starting_structure": "a calculated one, made by putting other elements into a structure from the Materials Project or the Crystallography Open Database and relaxing it with the learned potential PET-OMat"}, "ground_state": {"method": "r²SCAN", "program": "our DFT code", "energy_above_hull_meV_per_atom": 37, "magnetic_order": "ferromagnetic", "kind_of_order_is_decided_in_this_method": false}, "notes_on_the_results": {"notes": ["The remaining notes are on the crystal's structure and ground state.", "The magnetic order is undecided, since the lowest states are too close to rank with confidence."]}, "run_times": {"this_property": ["Our DFT code, r²SCAN single point with Bader charges (8 atoms, 784 k-points, spin-polarised): 4.0 min on 4 vCPUs (AMD EPYC)."]}}